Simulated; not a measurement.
{"formula": "CaZnMnF6", "space_group": "P-31c", "property": "magnetic ground state among collinear orders", "method": {"name": "r²SCAN+U (U = 1.7 eV on Mn)", "program": "dft", "known_error": "On oxides and halides with a U in our tests, it told rightly whether a magnet has a net moment or is an antiferromagnet in 158 of 184, missed measured ordered moments by 0.3 μB on average, and gave an order to 10 of 11 that really have none. Its competing phases and elements may have used one too. Put on one zero, their energies agreed within 0.13 meV per atom in nine of ten, but about one magnetic run in fifty ended in another state."}, "notes": ["The moments are spins alone, and a site's is that within a sphere whose radius is about 0.4 of its atom's shortest bond.", "In our tests on five chlorides and bromides, the gap in r²SCAN with a U was up to 1.5 eV too narrow. We have tested no fluoride, whose gap may be several eV too narrow."], "caution": "Some of these results are doubtful; see the notes after them.", "structure": {"cell": {"a": 5.481, "c": 9.006}, "sites": [["Ca", "2c", "1/3", "2/3", 0.25], ["Zn", "2d", "2/3", "1/3", 0.25], ["Mn", "2b", 0, 0, 0], ["F", "12i", 0.0309, 0.3449, 0.6276]], "relaxed_in": "r²SCAN+U (U = 1.7 eV on Mn)", "starting_structure": "a calculated one from the Alexandria database"}, "values": {"magnetic_order": "antiferromagnetic", "kind_of_order_is_decided_in_this_method": true, "net_moment_μB_per_formula_unit": 0.0, "site_moments_μB": {"Mn": [4.31, -4.31]}, "list_of_orders": [{"order": "the ground state's order (spins opposed in all of the Mn–Mn pairs at 4.50 Å and none at 5.48 Å)", "energy_meV_per_magnetic_atom": -0.5}, {"order": "spins opposed in all of the Mn–Mn pairs at 4.50 Å and 2/3 at 5.48 Å", "energy_meV_per_magnetic_atom": -0.4}, {"order": "spins opposed in half of the Mn–Mn pairs at 4.50 Å and 2/3 at 5.48 Å", "energy_meV_per_magnetic_atom": -0.3}, {"order": "spins opposed in none of the Mn–Mn pairs at 4.50 Å and 2/3 at 5.48 Å", "energy_meV_per_magnetic_atom": -0.3}, {"order": "parallel spins", "energy_meV_per_magnetic_atom": 0}]}, "ground_state": {"method": "r²SCAN+U", "program": "dft", "energy_above_hull_meV_per_atom": 65}, "notes_on_the_results": {"notes": ["By their coarse meshes of k-points, the list's energies can be several meV off.", "The lowest orders that were compared lie within 1 meV per magnetic atom of each other, so in this method the crystal would order only below about 10 K, if at all, unless other pairs of spins couple more strongly.", "Spins are opposed in all of the Mn–Mn pairs at 4.50 Å and in none at 5.48 Å. The spins form alternating (001) layers, 4.5 Å apart.", "This is the lowest state found from seven collinear starts. The list's distances and energies, per Mn, are from rougher runs with fewer k-points, on the structure relaxed from parallel spins. With the full k-points, and relaxed only where that promised a gain, this state lies 0.5 meV per Mn below parallel spins. Relaxing this order promised next to no gain, so its structure is the one to which the parallel start relaxed. The list leaves out further states, from −0.3 up."]}}